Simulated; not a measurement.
{"formula": "Tl2AuBr5", "space_group": "C2/m", "property": "orbital make-up of the electronic states", "method": {"name": "r²SCAN+rVV10, with Löwdin's projections of the states", "program": "our DFT code", "known_error": "In our tests on 61 crystals, our DFT code and VASP agreed within 0.05 eV on a centre and 1 point on a share nine times in ten, but another choice of orbitals often changes a share by 10 to 60% of itself, and typically moves a centre by 0.1 eV, or by 0.3 for an early metal's d and 0.7 for a metal's p."}, "notes": ["Our DFT code projects the states on free atoms' orbitals, made orthogonal by Löwdin's method, and our own script averages over energy, so counts and shares are approximate.", "A shell's centre is the mean energy of the middle 80% of its filled states, over all its element's atoms, and its marks are the means around their 10% and 90% points. Its count includes its share of the bonds, so a formally empty shell has one too.", "Energies are from the valence-band top, and states are counted down to −12 eV, or −17 for Tl 6s, Tl 6p and Br 4p. A shell may have gaps between its marks, so its centre is a mean and needn't be a level. Weight in a distant band can pull a mark far out, and the centre too.", "The shares of the highest filled and the lowest empty state are means over any states that are degenerate with them. Those within 0.3 eV can differ, since a flatter band nearby can outweigh that state.", "The rest of the states lies in shells that aren't named, such as most elements' outer s, or in no orbital, as between the atoms. Most metals' empty p shells aren't projected on, so their neighbours' counts and shares take in part of that weight.", "These states are calculated without spin–orbit coupling, which would split Au 5d, Br 4p and Tl 6p."], "caution": "The crystal's structure or ground state is in some doubt; see the notes after the results.", "values": {"filled_shells": {"Tl 6s": {"electrons_per_atom": 1.9, "centre_eV": -3.47, "lower_mark_eV": -5.3, "upper_mark_eV": -0.4}, "Tl 6p": {"electrons_per_atom": 0.9, "centre_eV": null, "lower_mark_eV": null, "upper_mark_eV": -0.8}, "Au 5d": {"electrons_per_atom": 9.2, "centre_eV": -3.91, "lower_mark_eV": -5.6, "upper_mark_eV": -1.7}, "Br 4p": {"electrons_per_atom": 5.3, "centre_eV": -1.82, "lower_mark_eV": -4.7, "upper_mark_eV": -0.4}}, "shares_within_0.3_eV_of_the_valence_band_top_percent": {"Br 4p": 80, "Tl 6s": 14, "Au 5d": 3, "Tl 6p": 2, "the rest": 2}, "shares_within_0.3_eV_of_the_conduction_band_bottom_percent": {"Br 4p": 66, "Au 5d": 27, "Tl 6p": 2, "Tl 6s": 1, "the rest": 4}, "shares_of_the_highest_filled_state_percent": {"Br 4p": 62, "Tl 6s": 30, "Au 5d": 4, "Tl 6p": 3, "the rest": 1}, "shares_of_the_lowest_empty_state_percent": {"Br 4p": 61, "Au 5d": 29, "Tl 6p": 4, "Tl 6s": 1, "the rest": 5}}, "structure": {"cell": {"a": 9.498, "b": 9.207, "c": 7.265, "beta": 128.47}, "sites": [["Tl", "4i", 0.2938, 0, 0.7112], ["Au", "2a", 0, 0, 0], ["Br", "2d", 0, 0.5, 0.5], ["Br", "8j", 0.0047, 0.19, 0.7651]], "relaxed_in": "r²SCAN+rVV10", "starting_structure": "a calculated one from the Alexandria database"}, "ground_state": {"method": "r²SCAN+rVV10", "program": "our DFT code", "energy_above_hull_meV_per_atom": 20, "magnetic_order": "none"}, "notes_on_the_results": {"notes": ["Part of Tl 6p lies far down, among the s bands, which pull its lower mark down to −14.6 eV, and can pull its centre too, which comes out at −4.30 eV, so neither is given as a value.", "The remaining notes are on the crystal's structure and ground state.", "In our tests on compounds of Rh, Ir, Pd, Pt or Au with oxygen or a halogen, so narrow a gap in r²SCAN+rVV10 was typically 45 to 65% narrower than HSE06's, which may itself be too wide."]}, "run_times": {"this_property": ["Our DFT code, r²SCAN+rVV10 single point with density of states (8 atoms, 5×5×5 k-mesh, 10×10×10 k-mesh for the density of states): 30 s on 16 vCPUs (Intel Xeon)."]}}